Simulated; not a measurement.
{"material": "amorphous Hf₅₈Zr₄₂ oxynitride with 35% N", "family": "amorphous high-κ oxides", "design": {"base": "Hf", "second": "Zr", "second_percent": 42, "third": null, "third_percent": 0, "fourth": null, "fourth_percent": 0, "nitrogen": 35}, "nominal_atomic_percent": {"Hf": 21.46, "N": 22.05, "O": 40.94, "Zr": 15.54}, "method": "One cell of this glass, which learned potentials quenched from the melt and DFT then relaxed. One cell's values scatter about the glass's. Springs kept the hot anions from pairing. So fast a quench leaves more disorder than a real glass has, and the composition may really crystallise or unmix. VASP then calculated the cells in r²SCAN+rVV10 at one k-point, without spin. A cell counts as relaxed if no force is over 0.15 eV/Å. A learned potential proposes how the ions follow a strain or a field, and directions in which it slides are pinned. That can leave one cell's modulus a fifth too high. The moduli are Voigt's averages, an upper bound. Neighbours are counted within 1.32 times the cation's usual distance to its three nearest anions, and their means are over the cations. The mean bond length averages each kind of bond's median. The formation energy is from the elements' crystals and molecules, whose runs had their own cutoff and k-meshes, with no correction. The electrons' responses are plain r²SCAN's. The spectrum is of independent electrons on a finer mesh, with the empty bands raised by HSE06's shift. Tauc's line is fitted where α is 30,000 to 200,000 per cm, and no gap is given where it ends well below the cells' lowest transitions. The index is at 633 nm, from ε∞ in a finite field, with that spectrum's dispersion.", "check_against_measurements": {"summary": "Against measurements on dense films and bulk glasses of oxides and oxynitrides, this method's mean error, and its root-mean-square error in a change, were: density 1% low and 5% (45 cases); Young's modulus 18% low and 21% (29 cases); index 1% high and 3% (34 cases); dielectric constant κ 3% low and 37% (76 cases); Tauc gap 13% low and 23% (31 cases, and 1 with no value). Over amorphous materials of all sorts, they were 1% high and 2% for 50 bond lengths, and 1% high and 13% for 53 coordination numbers. No formation energy or thermal conductivity was compared.", "properties": {"density": {"bar": "met", "least_change_taken_as_resolved": "12%"}, "Young's modulus": {"bar": "missed, with an error in a change of 21% (23% among films), against a bar of 11% and 64% for predicting no change", "least_change_taken_as_resolved": "26%"}, "refractive index": {"bar": "missed, with an error in a change of 4.1% among films, against a bar of 3.5% and 19% for predicting no change", "least_change_taken_as_resolved": "7%"}, "dielectric constant κ": {"bar": "missed, with an error in a change of 37% (45% among films), against a bar of 15% and 90% for predicting no change", "least_change_taken_as_resolved": "57%"}, "Tauc gap": {"bar": "missed, with an error in a change of 23%, against a bar of 9% and 39% for predicting no change", "least_change_taken_as_resolved": "26%"}, "mean bond length": {"bar": "missed, with an error in a change of 2.7% among films, against a bar of 2% and 22% for predicting no change", "least_change_taken_as_resolved": "4%"}, "mean coordination number": {"bar": "missed, with an error in a change of 13% (15% among films), against a bar of 10% and 69% for predicting no change", "least_change_taken_as_resolved": "17%"}}}, "known_limit": "In the comparison with measurements, five of nine films with much La or Zr had a calculated κ of 1.6 to 1.8 times the measured one, though two of LaLuO₃ had a third too little. So a rise in κ that comes from adding either may not be real.", "atoms_in_the_cell": {"Hf": 21, "N": 22, "O": 41, "Zr": 16}, "density_g_per_cm3": 7.789, "youngs_modulus_gpa": 115.696, "mean_coordination": 5.784, "mean_bond_length_angstrom": 2.125, "formation_energy_ev_per_atom": -2.896, "static_dielectric_constant": 25.154, "refractive_index": 2.405, "tauc_gap_ev": 3.208, "bulk_modulus_gpa": 107.779, "shear_modulus_gpa": 43.788, "electronic_dielectric_constant": 5.436, "hse06_gap_between_levels_at_gamma_ev": 3.205, "failures": [], "structure_from_the_learned_potential": {"cubic_cell_side_angstrom": 10.988, "positions_angstrom": {"Hf": [[3.378, 8.343, 9.889], [6.562, 4.924, 7.62], [6.41, 8.758, 7.56], [2.792, 10.584, 4.293], [9.906, 9.28, 8.847], [10.38, 1.684, 10.63], [1.515, 3.482, 8.899], [3.318, 0.665, 10.975], [5.822, 2.686, 2.049], [0.929, 4.715, 5.671], [5.974, 8.811, 0.4], [0.685, 5.183, 2.413], [6.069, 10.129, 3.973], [3.974, 5.06, 10.783], [6.31, 1.468, 5.976], [5.39, 4.572, 4.748], [3.276, 6.073, 7.669], [9.308, 3.039, 7.965], [3.731, 10.93, 7.904], [7.636, 3.45, 10.534], [1.544, 8.678, 6.894]], "N": [[5.443, 3.265, 6.414], [10.446, 5.916, 1.022], [5.832, 4.386, 0.646], [10.934, 10.636, 4.523], [3.465, 8.198, 7.657], [3.09, 3.3, 10.144], [6.889, 1.736, 0.51], [2.756, 1.708, 7.783], [7.344, 5.15, 5.541], [4.757, 6.355, 3.509], [8.179, 9.61, 7.802], [4.486, 7.202, 0.634], [6.114, 8.497, 5.386], [9.573, 8.2, 5.156], [4.718, 0.989, 9.558], [1.741, 8.248, 0.262], [0.086, 2.09, 8.576], [8.607, 1.734, 9.438], [10.931, 10.225, 7.286], [9.967, 8.188, 10.638], [4.827, 5.093, 8.765], [2.462, 10.561, 6.299]], "O": [[6.757, 4.216, 3.146], [7.028, 6.922, 7.514], [4.626, 5.953, 6.143], [10.086, 8.917, 2.211], [0.417, 7.862, 8.433], [4.003, 1.854, 1.492], [5.452, 8.955, 9.4], [1.317, 0.764, 0.352], [2.567, 4.855, 1.437], [4.21, 9.218, 3.451], [10.45, 5.075, 4.112], [4.116, 9.835, 0.642], [0.247, 4.899, 9.351], [4.775, 0.421, 4.87], [1.714, 9.731, 2.519], [7.416, 10.22, 10.813], [10.063, 4.391, 6.564], [6.432, 2.815, 8.835], [7.57, 10.924, 5.137], [2.102, 1.32, 3.591], [1.609, 6.546, 6.319], [0.399, 2.456, 5.417], [2.635, 10.182, 9.41], [1.408, 7.051, 2.909], [10.331, 10.688, 10.15], [9.093, 2.331, 3.701], [9.411, 3.288, 0.36], [2.097, 4.441, 4.106], [7.816, 6.819, 3.074], [0.653, 3.08, 2.289], [8.21, 2.383, 6.38], [2.29, 4.286, 7.229], [4.492, 3.157, 3.625], [8.212, 4.568, 8.801], [7.192, 7.182, 0.55], [2.609, 6.355, 9.631], [2.171, 8.546, 4.86], [6.61, 1.036, 3.034], [9.91, 0.649, 1.598], [6.84, 9.528, 2.194], [5.844, 0.133, 7.401]], "Zr": [[7.769, 7.132, 5.063], [4.219, 7.606, 4.975], [0.44, 6.704, 10.239], [0.345, 9.768, 0.733], [9.326, 10.094, 5.889], [9.117, 7.352, 1.29], [0.23, 8.642, 3.86], [4.405, 2.863, 8.511], [8.9, 3.9, 4.89], [7.878, 0.332, 1.553], [0.996, 1.034, 6.812], [6.82, 0.693, 9.447], [10.875, 1.493, 3.491], [2.947, 8.025, 1.953], [6.15, 5.998, 1.986], [2.699, 3.032, 2.658]]}}, "structure_relaxed_by_dft": {"cubic_cell_side_angstrom": 10.958, "positions_angstrom": {"Hf": [[3.376, 8.335, 9.88], [6.562, 4.917, 7.612], [6.377, 8.752, 7.537], [2.788, 10.565, 4.27], [9.853, 9.252, 8.84], [10.387, 1.683, 10.601], [1.551, 3.431, 8.87], [3.335, 0.705, 10.906], [5.803, 2.663, 2.06], [0.893, 4.716, 5.653], [5.978, 8.816, 0.387], [0.671, 5.154, 2.397], [6.034, 10.062, 3.941], [3.965, 5.037, 10.757], [6.284, 1.454, 5.859], [5.344, 4.564, 4.755], [3.255, 6.055, 7.651], [9.29, 3.066, 7.914], [3.734, 10.879, 7.848], [7.633, 3.45, 10.518], [1.503, 8.658, 6.875]], "N": [[5.421, 3.238, 6.398], [10.409, 5.908, 1.01], [5.813, 4.367, 0.675], [10.896, 10.621, 4.529], [3.454, 8.197, 7.621], [3.114, 3.226, 10.157], [6.878, 1.732, 0.523], [2.74, 1.712, 7.768], [7.304, 5.118, 5.546], [4.677, 6.316, 3.501], [8.106, 9.689, 7.831], [4.483, 7.175, 0.653], [6.079, 8.458, 5.373], [9.588, 8.183, 5.221], [4.761, 0.965, 9.491], [1.741, 8.209, 0.274], [0.082, 2.091, 8.527], [8.614, 1.763, 9.422], [10.894, 10.202, 7.288], [9.946, 8.183, 10.633], [4.803, 5.066, 8.745], [2.432, 10.539, 6.274]], "O": [[6.748, 4.181, 3.186], [7.077, 6.929, 7.454], [4.639, 5.943, 6.162], [10.057, 8.892, 2.225], [0.4, 7.832, 8.423], [4.005, 1.795, 1.524], [5.446, 8.911, 9.362], [1.338, 0.798, 0.338], [2.544, 4.844, 1.421], [4.196, 9.169, 3.442], [10.397, 5.084, 4.083], [4.118, 9.792, 0.621], [0.28, 4.852, 9.34], [4.73, 0.404, 4.82], [1.714, 9.719, 2.516], [7.432, 10.204, 10.779], [10.001, 4.432, 6.526], [6.456, 2.836, 8.795], [7.534, 10.85, 5.112], [2.072, 1.338, 3.622], [1.617, 6.549, 6.278], [0.319, 2.487, 5.395], [2.659, 10.175, 9.395], [1.386, 7.021, 2.914], [10.365, 10.665, 10.1], [9.023, 2.292, 3.633], [9.388, 3.262, 0.403], [2.061, 4.405, 4.091], [7.784, 6.804, 3.113], [0.635, 3.062, 2.249], [8.184, 2.389, 6.327], [2.271, 4.282, 7.201], [4.463, 3.153, 3.618], [8.215, 4.585, 8.8], [7.156, 7.159, 0.549], [2.626, 6.339, 9.608], [2.155, 8.545, 4.847], [6.578, 1.029, 3.065], [9.929, 0.615, 1.583], [6.834, 9.503, 2.178], [5.815, 0.13, 7.305]], "Zr": [[7.758, 7.099, 5.126], [4.165, 7.573, 4.978], [0.442, 6.679, 10.223], [0.352, 9.748, 0.743], [9.306, 10.095, 5.881], [9.074, 7.347, 1.301], [0.226, 8.604, 3.866], [4.429, 2.837, 8.472], [8.846, 3.881, 4.813], [7.873, 0.352, 1.575], [0.981, 1.033, 6.762], [6.872, 0.674, 9.364], [10.835, 1.492, 3.455], [2.954, 7.981, 1.969], [6.12, 5.99, 1.997], [2.688, 3.006, 2.635]]}}, "run_times": ["melt and quench on the learned potential PET-MAD-S 1.6 (with VASP's single points, to correct its pressure), 6 runs (100 atoms): 2,975 to 8,507 s each on 4 vCPUs (AMD EPYC, Intel Xeon).", "r²SCAN+rVV10 relaxation in VASP, 6 runs (100 atoms): 382 to 1,646 s each on 16 vCPUs (AMD EPYC, Intel Xeon).", "r²SCAN response to a field in VASP, 4 runs (100 atoms): 1,840 to 3,181 s each on 16 vCPUs (AMD EPYC).", "r²SCAN+rVV10 force constants in VASP, 4 runs (100 atoms): 561 to 1,147 s each on 16 vCPUs (AMD EPYC, Intel Xeon).", "r²SCAN+rVV10 elastic constants in VASP, 6 runs (100 atoms): 847 to 4,315 s each on 16 vCPUs (AMD EPYC, Intel Xeon).", "HSE06 levels in VASP, 4 runs (100 atoms): 235 to 315 s each on 16 vCPUs (AMD EPYC).", "r²SCAN optical spectrum in VASP, 4 runs (100 atoms): 586 to 1,184 s each on 16 vCPUs (AMD EPYC, Intel Xeon)."]}